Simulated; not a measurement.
{"formula": "PaSbH2", "space_group": "R-3m", "property": "Bader charges", "method": {"name": "r²SCAN, with Bader's analysis of the density", "program": "our DFT code", "known_error": "In our tests on over 100 crystals, our DFT code's and VASP's mean charges of an element differed by 0.01 e in the median, and by about 0.3 e at most, in perchlorates, where our DFT code's match a calculation with all the electrons."}, "notes": ["A Bader charge is not an oxidation state: in a salt it's usually smaller, and in an alloy it also counts how the atoms share the space.", "Our own script averages the atoms' charges, and gives any maximum of the density on a bond between two like atoms of a non-metal or metalloid to those atoms.", "The values leave out spin–orbit coupling.", "The remaining notes are on the crystal's structure and ground state.", "Few compounds of Pa have been made, so a missing competing phase is likelier than usual."], "caution": "The crystal's structure or ground state is in some doubt; see the notes after the results.", "structure": {"cell": {"a": 3.828, "c": 13.959}, "sites": [["Pa", "3a", 0, 0, 0], ["Sb", "3b", 0, 0, 0.5], ["H", "6c", 0, 0, 0.3025]], "relaxed_in": "r²SCAN", "starting_structure": "a calculated one from the Alexandria database"}, "values": {"mean_charges_e": {"Pa": 1.85, "Sb": -0.77, "H": -0.54}, "mean_basin_volumes_Å3": {"Pa": 19.6, "Sb": 28.2, "H": 5.6}}, "ground_state": {"method": "r²SCAN", "program": "our DFT code", "energy_above_hull_meV_per_atom": 0, "magnetic_order": "none"}, "notes_on_the_results": {"notes": ["The remaining notes are on the crystal's structure and ground state.", "In r²SCAN, a gap as narrow as this crystal's is often half the real one, or less."]}, "run_times": {"this_property": ["Our DFT code, r²SCAN single point with Bader charges (4 atoms, 700 k-points): 4 s on 4 vCPUs (AMD EPYC)."]}}